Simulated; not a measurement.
{"formula": "Au2RhIn", "space_group": "P4/mmm", "property": "band gap", "method": {"name": "HSE06, without phonons or spin–orbit coupling", "program": "dft", "known_error": "In our tests HSE06 closed several narrow gaps, of up to 0.3 eV, and an optical one of 0.75 eV. A zero can also be false where the real crystal has a lower symmetry."}, "structure": {"cell": {"a": 3.987, "c": 4.281}, "sites": [["Au", "2e", 0, 0.5, 0.5], ["Rh", "1a", 0, 0, 0], ["In", "1c", 0.5, 0.5, 0]], "relaxed_in": "r²SCAN", "starting_structure": "a calculated one from the Alexandria database"}, "values": {"band_gap_eV": 0.0, "band_gap_with_spin_orbit_eV": null}, "ground_state": {"method": "r²SCAN", "program": "dft", "energy_above_hull_meV_per_atom": 17, "band_gap_eV": 0.0, "band_gap_with_spin_orbit_eV": 0.0, "magnetic_order": "none"}, "notes_on_the_results": {"notes": ["HSE06 with spin–orbit coupling wasn't run, since so plain a metal would have no gap with it either."]}, "run_times": {"this_property": ["HSE06 single point with band energies (4 atoms, 250 k-points, bands at 5 k-points): 56 s on 16 vCPUs (AMD EPYC)."]}}